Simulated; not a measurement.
{"formula": "RbKHg2Cl6", "space_group": "C2/c", "property": "relaxed structure and formation energy", "method": {"name": "r²SCAN+rVV10", "program": "dft"}, "notes": ["The values with spin–orbit coupling rest on a further run, with no atom moved. All the others leave it out.", "The hull is built from a list of measured and predicted phases of these elements, in the same method. Most of those were relaxed by a learned potential and then loosely by DFT, which in a few left the potential's cell as it was.", "A label such as Cl1 counts that element's sites, in the structure's order.", "The formation energy is relative to bcc Rb, bcc K, solid Hg and Cl₂ molecules.", "Our list of phases has no other structure of this formula, so none was compared.", "The gap of a halide in r²SCAN+rVV10 is typically 25 to 35% too narrow, by our tests."], "caution": "Some of these results are doubtful; see the notes after them.", "structure": {"cell": {"a": 14.568, "b": 11.588, "c": 7.348, "beta": 103.89}, "sites": [["Rb", "4e", 0, 0.1778, 0.25], ["K", "4e", 0, 0.5565, 0.25], ["Hg", "8f", 0.2416, 0.3997, 0.1869], ["Cl", "8f", 0.1226, 0.0277, 0.608], ["Cl", "8f", 0.1306, 0.2755, -0.0064], ["Cl", "8f", 0.1453, 0.4001, 0.4999]], "relaxed_in": "r²SCAN+rVV10", "before_relaxation": {"source": "a calculated one from the Alexandria database", "space_group": "C2/c", "cell": {"a": 14.798, "b": 13.882, "c": 7.546, "beta": 102.09}, "sites": [["Rb", "4e", 0, 0.1246, 0.25], ["K", "4e", 0, 0.6001, 0.25], ["Hg", "8f", 0.2241, 0.3996, 0.2082], ["Cl", "8f", 0.1151, 0.0708, 0.6652], ["Cl", "8f", 0.1211, 0.2741, 0.0575], ["Cl", "8f", 0.1433, 0.4522, 0.4955]]}}, "values": {"formation_energy_eV_per_atom": -1.407, "energy_above_hull_meV_per_atom": 59, "cohesive_energy_eV_per_atom": 2.52, "band_gap_eV": 3.24, "gap_is_direct": false, "least_direct_gap_eV": 3.28, "density_g_per_cm3": 4.07, "volume_Å3_per_atom": 30.1, "magnetic_order": "none", "formation_energy_with_spin_orbit_eV_per_atom": -1.404, "band_gap_with_spin_orbit_eV": 3.21, "least_direct_gap_with_spin_orbit_eV": 3.25, "dimensions_of_bonding": 3, "is_polar": false, "nearest_neighbours_Å": {"Hg–Cl": 2.34, "K–Cl": 3.0, "Rb–Cl": 3.19}, "neighbours": {"Rb": "8 Cl at 3.19 to 3.55 Å", "K": "6 Cl (2 at 3.00, 2 at 3.05 and 2 at 3.16 Å) [KCl₆ octahedron, angles 77 to 107°]", "Hg": "4 Cl (2 at 2.34 to 2.37 and 2 at 2.88 to 2.97 Å, the nearest two 163° apart) [HgCl₄, with angles of 89 to 163°; 1 more Cl at 3.25 Å]", "Cl1": "1 Hg at 2.34 Å and 2 Rb at 3.29 and 3.30 Å", "Cl2": "1 Hg at 2.37 Å, 1 K at 3.00 Å and 1 Rb at 3.19 Å", "Cl3": "2 Hg at 2.88 and 2.97 Å, 2 K at 3.05 and 3.16 Å and 1 Rb at 3.55 Å"}, "shortest_distances_of_other_pairs_Å": {"K–K": 3.9}, "lowest_mixture_of_other_formulas": [{"formula": "KHgCl3", "space_group": "Pnma", "share_of_atoms": 0.5, "formation_energy_eV_per_atom": -1.458, "structure_is_by_analogy": true}, {"formula": "RbHgCl3", "space_group": "Pnma", "share_of_atoms": 0.5, "formation_energy_eV_per_atom": -1.474, "structure_is_by_analogy": true}], "energy_above_that_mixture_meV_per_atom": 59}, "notes_on_the_results": {"notes": ["DFT reaches this structure both by itself and after a learned potential has taken the relaxation's first steps. No distortion of lower symmetry was looked for, except any that an order of spins or orbitals brings, so the crystal may be unstable against one.", "The crystal's relaxation moved far from the starting structure.", "Through its 4 Cl, Hg shares corners with 2 Hg (Hg–Cl–Hg 96°). That count leaves out Rb and K.", "No moments survive from a start with parallel spins.", "The band gap is indirect, from a point near k = (0.63, 0, 0.13) to Γ. The least direct gap lies at Γ. Here k is in the reciprocal axes of the conventional cell."], "on_the_method": {"known_error": "On compounds with a large volume per atom in our tests, it missed measured formation enthalpies by 0.06 eV per atom and volumes by 1.7% on average. Its competing phases and elements may have used any of our builds. Put on one zero, their energies agreed within 0.13 meV per atom in nine of ten, but about one magnetic run in fifty ended in another state."}}, "run_times": {"relaxation_and_ground_state": ["The learned potential PET-MAD, first guess at the structure, which DFT may not use (20 atoms): 18 s on 4 vCPUs (AMD EPYC).", "r²SCAN+rVV10 single point, 3 runs (20 atoms): from 9 s (12 k-points, spin-polarised) to 16 s (64 k-points) on 16 vCPUs (Intel Xeon), summing to 37 s.", "r²SCAN+rVV10 single point (20 atoms, 12 k-points): 23 s on 4 vCPUs (Intel Xeon).", "r²SCAN+rVV10 relaxation, 3 runs (20 atoms): from 7 s (12 k-points, 2 steps) to 21 s (12 k-points, 9 steps) on 16 vCPUs (Intel Xeon), summing to 43 s.", "r²SCAN+rVV10 single point with band energies, 2 runs (20 atoms, 18 k-points): 8 s (bands at 15 k-points) and 15 s (bands at 69 k-points) on 16 vCPUs (Intel Xeon).", "r²SCAN+rVV10+SOC single point with band energies (20 atoms, 12 k-points, bands at 13 k-points): 31 s on 16 vCPUs (Intel Xeon).", "Together these used 38 vCPU-minutes."]}}